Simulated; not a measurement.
{"material": "amorphous Si₆₁B₃₉ oxide", "family": "silicate glasses and oxynitrides", "design": {"base": "Si", "second": "B", "second_percent": 39, "third": null, "third_percent": 0, "fourth": null, "fourth_percent": 0, "nitrogen": 0}, "nominal_atomic_percent": {"B": 13.9, "O": 64.35, "Si": 21.75}, "method": "One cell of this glass, which learned potentials quenched from the melt and DFT then relaxed. One cell's values scatter about the glass's. Springs kept the hot anions from pairing. So fast a quench leaves more disorder than a real glass has, and the composition may really crystallise or unmix. VASP then calculated the cells in r²SCAN+rVV10 at one k-point, without spin. A learned potential proposes how the ions follow a strain or a field, and directions in which it slides are pinned. That can leave one cell's modulus a fifth too high. The moduli are Voigt's averages, an upper bound. Neighbours are counted within 1.32 times the cation's usual distance to its three nearest anions, and their means are over the cations. The mean bond length averages each kind of bond's median. The formation energy is from the elements' crystals and molecules, with no correction. The electrons' responses are plain r²SCAN's. The spectrum is of independent electrons on a finer mesh, with the empty bands raised by HSE06's shift. Tauc's line is fitted where α is 30,000 to 200,000 per cm, and no gap is given where it ends well below the cells' lowest transitions. The index is at 633 nm, from ε∞ in a finite field, with that spectrum's dispersion.", "check_against_measurements": {"summary": "Against measurements on dense films and bulk glasses of oxides and oxynitrides, this method's mean error, and its root-mean-square error in a change, were: density 1% low and 5% (45 cases); Young's modulus 18% low and 21% (29 cases); index 1% high and 3% (34 cases); dielectric constant κ 3% low and 37% (76 cases); Tauc gap 13% low and 23% (31 cases, and 1 with no value). Over amorphous materials of all sorts, they were 1% high and 2% for 50 bond lengths, and 1% high and 13% for 53 coordination numbers. No formation energy or thermal conductivity was compared.", "properties": {"density": {"bar": "met", "least_change_taken_as_resolved": "12%"}, "Young's modulus": {"bar": "missed, with an error in a change of 21% (23% among films), against a bar of 11% and 64% for predicting no change", "least_change_taken_as_resolved": "26%"}, "refractive index": {"bar": "missed, with an error in a change of 4.1% among films, against a bar of 3.5% and 19% for predicting no change", "least_change_taken_as_resolved": "7%"}, "dielectric constant κ": {"bar": "missed, with an error in a change of 37% (45% among films), against a bar of 15% and 90% for predicting no change", "least_change_taken_as_resolved": "45%"}, "Tauc gap": {"bar": "missed, with an error in a change of 23%, against a bar of 9% and 39% for predicting no change", "least_change_taken_as_resolved": "26%"}, "mean bond length": {"bar": "missed, with an error in a change of 2.7% among films, against a bar of 2% and 22% for predicting no change", "least_change_taken_as_resolved": "4%"}, "mean coordination number": {"bar": "missed, with an error in a change of 13% (15% among films), against a bar of 10% and 69% for predicting no change", "least_change_taken_as_resolved": "17%"}}}, "atoms_in_the_cell": {"B": 14, "O": 65, "Si": 22}, "density_g_per_cm3": 2.139, "youngs_modulus_gpa": 47.185, "mean_coordination": 3.611, "mean_bond_length_angstrom": 1.537, "formation_energy_ev_per_atom": -2.822, "static_dielectric_constant": 3.714, "refractive_index": 1.471, "tauc_gap_ev": 8.466, "bulk_modulus_gpa": 31.201, "shear_modulus_gpa": 18.905, "electronic_dielectric_constant": 2.142, "hse06_gap_between_levels_at_gamma_ev": 7.41, "failures": [], "structure_from_the_learned_potential": {"cubic_cell_side_angstrom": 11.188, "positions_angstrom": {"B": [[7.569, 3.603, 5.9], [3.473, 7.371, 8.756], [10.561, 10.95, 5.767], [2.509, 4.247, 2.04], [2.204, 8.169, 6.546], [9.508, 6.886, 7.843], [7.475, 0.165, 5.815], [2.061, 4.368, 10.406], [3.587, 2.106, 2.016], [5.26, 1.284, 0.22], [6.789, 10.381, 0.562], [4.747, 5.328, 8.053], [0.128, 1.943, 6.796], [7.39, 1.297, 3.677]], "O": [[6.264, 9.116, 0.73], [4.763, 5.52, 6.711], [1.464, 5.201, 0.121], [10.382, 6.229, 1.325], [4.362, 6.343, 8.885], [9.995, 6.364, 6.699], [8.095, 10.652, 0.878], [4.329, 1.291, 1.22], [10.72, 10.983, 0.609], [9.193, 3.766, 9.349], [10.382, 3.36, 3.341], [1.249, 1.739, 7.538], [8.402, 4.849, 2.477], [10.219, 7.585, 4.413], [3.045, 8.437, 1.307], [2.854, 0.732, 5.363], [3.714, 3.343, 5.618], [9.276, 1.351, 8.519], [0.276, 5.242, 4.931], [1.413, 4.685, 2.714], [7.892, 3.279, 7.178], [1.333, 3.698, 9.452], [2.934, 9.956, 3.51], [1.451, 2.827, 4.541], [1.13, 7.58, 5.937], [2.758, 7.539, 7.614], [10.531, 3.041, 7.061], [7.669, 1.282, 5.037], [4.941, 10.379, 5.002], [7.35, 0.302, 7.155], [3.284, 7.275, 3.543], [5.412, 2.365, 10.566], [8.519, 10.045, 9.041], [6.287, 8.801, 3.293], [6.261, 3.618, 5.549], [0.938, 8.487, 2.937], [10.997, 1.049, 5.812], [10.582, 5.886, 9.953], [3.805, 2.04, 3.366], [8.508, 6.207, 8.515], [7.913, 2.317, 2.946], [11.111, 10.14, 9.346], [3.265, 8.15, 9.857], [3.603, 5.042, 1.964], [9.735, 10.5, 6.768], [10.052, 8.022, 8.357], [9.737, 9.394, 2.489], [8.254, 5.486, 11.12], [0.951, 7.711, 11.082], [6.04, 0.193, 0.027], [4.902, 5.335, 4.16], [6.599, 0.295, 3.166], [7.437, 10.126, 5.218], [3.358, 2.082, 8.995], [5.111, 4.105, 8.572], [9.578, 8.751, 11.016], [2.599, 2.944, 1.562], [10.913, 10.162, 4.704], [1.947, 10.16, 10.971], [5.409, 6.815, 1.954], [8.515, 3.974, 4.99], [7.953, 7.332, 1.785], [2.718, 9.361, 6.095], [3.406, 4.208, 10.501], [1.044, 1.238, 10.118]], "Si": [[8.758, 5.986, 1.398], [3.326, 10.41, 5.018], [9.53, 9.928, 0.985], [0.608, 10.96, 10.573], [8.737, 11.153, 7.901], [4.29, 6.148, 2.913], [9.078, 5.314, 9.748], [6.262, 10.162, 4.105], [0.242, 6.272, 0.075], [2.542, 8.541, 2.839], [0.555, 4.022, 3.907], [2.943, 2.226, 4.738], [10.745, 8.923, 3.663], [11.034, 6.686, 5.501], [1.741, 2.178, 9.007], [4.357, 3.185, 9.669], [9.213, 2.894, 8.003], [8.789, 3.619, 3.441], [2.317, 8.593, 11.069], [9.818, 9.16, 9.458], [6.488, 8.005, 1.898], [4.9, 4.446, 5.503]]}}, "structure_relaxed_by_dft": {"cubic_cell_side_angstrom": 11.199, "positions_angstrom": {"B": [[7.575, 3.602, 5.906], [3.473, 7.382, 8.765], [10.575, 10.948, 5.772], [2.501, 4.253, 2.028], [2.198, 8.174, 6.553], [9.513, 6.896, 7.849], [7.477, 0.167, 5.823], [2.069, 4.377, 10.418], [3.587, 2.109, 2.015], [5.272, 1.285, 0.225], [6.797, 10.386, 0.557], [4.755, 5.336, 8.059], [0.143, 1.944, 6.79], [7.397, 1.307, 3.681]], "O": [[6.276, 9.114, 0.718], [4.767, 5.517, 6.711], [1.467, 5.204, 0.132], [10.397, 6.242, 1.332], [4.374, 6.359, 8.884], [10.008, 6.377, 6.707], [8.104, 10.655, 0.885], [4.353, 1.298, 1.238], [10.737, 10.989, 0.604], [9.232, 3.774, 9.349], [10.391, 3.357, 3.351], [1.267, 1.765, 7.539], [8.423, 4.865, 2.488], [10.223, 7.581, 4.408], [3.053, 8.457, 1.313], [2.849, 0.726, 5.375], [3.721, 3.332, 5.631], [9.286, 1.352, 8.521], [0.278, 5.247, 4.938], [1.405, 4.668, 2.718], [7.905, 3.281, 7.185], [1.338, 3.706, 9.465], [2.931, 9.967, 3.516], [1.442, 2.836, 4.58], [1.126, 7.585, 5.934], [2.741, 7.559, 7.634], [10.537, 3.032, 7.046], [7.68, 1.286, 5.046], [4.941, 10.388, 5.001], [7.348, 0.296, 7.165], [3.291, 7.285, 3.547], [5.423, 2.373, 10.586], [8.527, 10.063, 9.056], [6.295, 8.822, 3.281], [6.264, 3.615, 5.557], [0.94, 8.485, 2.944], [11.036, 1.027, 5.824], [10.599, 5.908, 9.971], [3.771, 2.046, 3.372], [8.522, 6.207, 8.53], [7.92, 2.329, 2.952], [11.123, 10.145, 9.354], [3.265, 8.156, 9.871], [3.584, 5.067, 1.955], [9.729, 10.518, 6.768], [10.044, 8.035, 8.369], [9.752, 9.404, 2.491], [8.278, 5.489, 11.134], [0.959, 7.723, 11.107], [6.045, 0.19, 0.031], [4.887, 5.318, 4.156], [6.604, 0.304, 3.173], [7.438, 10.139, 5.22], [3.367, 2.092, 9.02], [5.121, 4.112, 8.579], [9.592, 8.76, 11.027], [2.614, 2.956, 1.54], [10.926, 10.149, 4.717], [1.953, 10.174, 10.977], [5.419, 6.817, 1.966], [8.513, 3.986, 4.99], [7.964, 7.341, 1.788], [2.713, 9.367, 6.096], [3.418, 4.226, 10.505], [1.041, 1.239, 10.114]], "Si": [[8.772, 5.996, 1.403], [3.324, 10.417, 5.026], [9.542, 9.938, 0.987], [0.612, 10.972, 10.577], [8.738, 11.167, 7.91], [4.29, 6.151, 2.914], [9.101, 5.318, 9.76], [6.263, 10.176, 4.105], [0.251, 6.284, 0.085], [2.544, 8.55, 2.843], [0.55, 4.022, 3.921], [2.933, 2.224, 4.755], [10.754, 8.923, 3.665], [11.041, 6.691, 5.504], [1.749, 2.188, 9.016], [4.374, 3.195, 9.683], [9.231, 2.896, 8.005], [8.8, 3.628, 3.445], [2.325, 8.607, 11.083], [9.824, 9.173, 9.468], [6.495, 8.01, 1.894], [4.902, 4.438, 5.505]]}}, "run_times": ["melt and quench on the learned potential PET-MAD-S 1.6 (with VASP's single points, to correct its pressure), 6 runs (101 atoms): 6,829 to 8,253 s each on 4 vCPUs (AMD EPYC).", "r²SCAN+rVV10 relaxation in VASP, 6 runs (101 atoms): 195 to 372 s each on 16 vCPUs (AMD EPYC, Intel Xeon).", "r²SCAN response to a field in VASP, 4 runs (101 atoms): 624 to 1,955 s each on 16 vCPUs (AMD EPYC, Intel Xeon).", "r²SCAN response to a field in VASP (again, by damped steps, as the Born charges had missed their sum rule), 3 runs (101 atoms): 1,307 to 2,708 s each on 16 vCPUs (AMD EPYC).", "r²SCAN+rVV10 force constants in VASP, 4 runs (101 atoms): 436 to 773 s each on 16 vCPUs (AMD EPYC, Intel Xeon).", "r²SCAN+rVV10 elastic constants in VASP, 6 runs (101 atoms): 691 to 1,193 s each on 16 vCPUs (AMD EPYC).", "HSE06 levels in VASP, 4 runs (101 atoms): 136 to 221 s each on 16 vCPUs (AMD EPYC).", "r²SCAN optical spectrum in VASP, 4 runs (101 atoms): 351 to 750 s each on 16 vCPUs (AMD EPYC, Intel Xeon)."]}